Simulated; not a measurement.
{"material": "β-Ga₂O₃/β-Al₀.₅In₀.₅GaO₃ on β-Al₀.₅In₀.₅GaO₃(010)", "family": "junctions of β-Ga₂O₃'s alloys", "design": {"substrate": "beta-Al0.5In0.5GaO3", "face": "010", "first": "beta-Ga2O3", "second": "beta-Al0.5In0.5GaO3"}, "junction": "β-Ga₂O₃/β-Al₀.₅In₀.₅GaO₃ on β-Al₀.₅In₀.₅GaO₃(010)", "structure": "β-gallia", "substrate": "β-Al₀.₅In₀.₅GaO₃", "face": "(010)", "method": {"program": "dft", "version": "0.2.0 for most permittivities and relaxations of superlattices", "settings": "PAW at 520 eV. Each layer is relaxed in r²SCAN as a strained bulk crystal. Its band edges are those of a dielectric-dependent hybrid, which is PBE0 with its share of exact exchange set once to the inverse of the layer's electronic permittivity in r²SCAN. r²SCAN adds the shifts from a finer k-mesh and from spin–orbit coupling. The potentials at the atoms of an r²SCAN superlattice line up the two layers, whose middles are held while the interfaces relax, and the barriers are the mean of its two interfaces'."}, "check_against_measurements": {"summary": "The barrier for electrons was compared with 10 measured junctions of β-(Al,Ga)₂O₃ on β-Ga₂O₃ (Bhuiyan et al., 2020, 2021 and 2023; Wakabayashi et al., 2018), each a valence offset from photoemission plus measured gaps, with up to 52% Al, which was rounded to eighths. Its mean error was 0.07 eV in a value and 0.12 eV in a change between two junctions, but nine of the ten come from one laboratory and are uncertain by 0.15 to 0.2 eV, and four are on (100), which isn't offered here since its calculated value depends by up to 0.2 eV on where the alloy's cell is cut. The barrier for holes, on which the type of alignment rests, failed its check, and the face's effect, alloys with In or more Al, other substrates and the gaps are unchecked.", "properties": {"barrier for electrons": {"bar": "met", "least_change_taken_as_resolved": "0.2 eV"}}, "failed": {"barrier for holes": "an error in a change of 0.133 eV, against a bar of 0.06 and 0.125 for predicting no change"}}, "warnings": "An alloy is one small ordered cell, the interfaces are undoped, and the atoms don't vibrate. Whether a layer could be grown, or would relax its strain, separate or take another structure, is untested.", "definitions": "The barrier for electrons is the second layer's conduction edge less the first's, and that for holes is the first's valence edge less the second's. Of the four methods, the last is the result, and the only one that the check against measurements speaks of. The substrate only sets the lattice in the plane. Strain is positive under tension, against a lattice that in an alloy is interpolated linearly between calculated ones.", "barriers_from_the_first_layer_into_the_second_eV": {"r²SCAN": {"electrons": 0.028, "holes": -0.213}, "HSE06": {"electrons": -0.028, "holes": -0.224}, "dielectric-dependent hybrid": {"electrons": 0.019, "holes": -0.132}, "that hybrid with spin–orbit coupling": {"electrons": 0.02, "holes": -0.131}}, "calculated_alignment": "between straddling and staggered, as one barrier is under 0.1 eV", "layers": [{"material": "β-Ga₂O₃", "is_an_ordered_model_of_an_alloy": false, "strains_along_the_cell_vectors_in_the_plane_percent": [1.0, 2.06], "principal_strains_in_the_plane_percent": [0.73, 2.72], "strain_along_the_growth_percent": -1.05, "mean_bonds_A": {"Ga–O": 2.011, "Ga–O in tetrahedra": 1.854}, "electronic_permittivity_r2scan": 3.81, "share_of_exact_exchange": 0.262, "orbitals_of_the_edges_r2scan": {"valence": {"O 2p": 0.985, "Ga 4p": 0.006, "Ga 3d": 0.006}, "conduction": {"O 2s": 0.311, "O 2p": 0.009, "Ga 4s": 0.663, "Ga 4p": 0.018}}, "gap_eV": {"r²SCAN": 2.82, "HSE06": 3.961, "dielectric-dependent hybrid": 4.796, "that hybrid with spin–orbit coupling": 4.796}, "structure_before_relaxing_A": {"symbols": ["O", "O", "O", "O", "O", "O", "O", "O", "O", "O", "O", "O", "Ga", "Ga", "Ga", "Ga", "Ga", "Ga", "Ga", "Ga"], "cell": [[5.867, 0.0, 0.0], [-2.791328, 12.19051, 0.0], [0.0, 0.0, 3.008093]], "positions": [[0.184801, 2.011434, 0.0], [2.820221, 2.108958, 0.0], [0.12332, 6.046493, 0.0], [2.952352, 6.144017, 0.0], [0.255451, 10.081551, 0.0], [2.890871, 10.179076, 0.0], [4.348016, 0.048762, 1.504047], [1.651115, 3.986297, 1.504047], [4.286535, 4.083821, 1.504047], [-1.210863, 8.106689, 1.504047], [1.424557, 8.204213, 1.504047], [-1.272343, 12.141748, 1.504047], [3.075711, 4.144773, 0.0], [-3.8e-05, 8.045736, 0.0], [1.395626, 1.950482, 1.504047], [1.680047, 10.240028, 1.504047], [4.413046, 1.097146, 0.0], [-1.337373, 11.093364, 0.0], [0.058291, 4.998109, 1.504047], [3.017382, 7.192401, 1.504047]]}, "structure_after_relaxing_A": {"symbols": ["O", "O", "O", "O", "O", "O", "O", "O", "O", "O", "O", "O", "Ga", "Ga", "Ga", "Ga", "Ga", "Ga", "Ga", "Ga"], "cell": [[5.867, 0.0, 0.0], [-2.791328, 12.19051, 0.0], [0.0, 0.0, 3.006998]], "positions": [[0.184939, 1.973261, -0.0], [2.835081, 2.122093, -0.0], [0.123, 6.054401, -0.0], [2.952673, 6.136108, -0.0], [0.240592, 10.068417, -0.0], [2.890733, 10.217248, -0.0], [4.348336, 0.040853, 1.503499], [1.636256, 3.973162, 1.503499], [4.286397, 4.121993, 1.503499], [-1.210725, 8.068516, 1.503499], [1.439417, 8.217348, 1.503499], [-1.272664, 12.149656, 1.503499], [3.054047, 4.167716, -0.0], [0.021626, 8.022793, -0.0], [1.417289, 1.927538, 1.503499], [1.658383, 10.262971, 1.503499], [4.420685, 1.098929, -0.0], [-1.345013, 11.091581, 0.0], [0.050651, 4.996326, 1.503499], [3.025021, 7.194184, 1.503499]]}}, {"material": "β-Al₀.₅In₀.₅GaO₃", "is_an_ordered_model_of_an_alloy": true, "strains_along_the_cell_vectors_in_the_plane_percent": [0.0, 0.0], "principal_strains_in_the_plane_percent": [0.0, 0.0], "strain_along_the_growth_percent": -0.03, "mean_bonds_A": {"In–O": 2.142, "Al–O": 1.973, "Ga–O in tetrahedra": 1.849}, "electronic_permittivity_r2scan": 3.63, "share_of_exact_exchange": 0.276, "orbitals_of_the_edges_r2scan": {"valence": {"O 2p": 0.985, "Ga 3d": 0.009}, "conduction": {"O 2s": 0.279, "O 2p": 0.085, "In 5s": 0.23, "In 5p": 0.011, "Al 3s": 0.075, "Ga 4s": 0.31, "Ga 4p": 0.006}}, "gap_eV": {"r²SCAN": 2.635, "HSE06": 3.708, "dielectric-dependent hybrid": 4.683, "that hybrid with spin–orbit coupling": 4.685}, "structure_before_relaxing_A": {"symbols": ["O", "O", "O", "O", "O", "O", "O", "O", "O", "O", "O", "O", "In", "In", "Al", "Al", "Ga", "Ga", "Ga", "Ga"], "cell": [[5.867, 0.0, 0.0], [-2.791328, 12.19051, 0.0], [0.0, 0.0, 3.1]], "positions": [[0.184801, 2.011434, 0.0], [2.820221, 2.108958, 0.0], [0.12332, 6.046493, 0.0], [2.952352, 6.144017, 0.0], [0.255451, 10.081551, 0.0], [2.890871, 10.179076, 0.0], [4.348016, 0.048762, 1.55], [1.651115, 3.986297, 1.55], [4.286535, 4.083821, 1.55], [-1.210863, 8.106689, 1.55], [1.424557, 8.204213, 1.55], [-1.272343, 12.141748, 1.55], [3.075711, 4.144773, 0.0], [-3.8e-05, 8.045736, 0.0], [1.395626, 1.950482, 1.55], [1.680047, 10.240028, 1.55], [4.413046, 1.097146, 0.0], [-1.337373, 11.093364, 0.0], [0.058291, 4.998109, 1.55], [3.017382, 7.192401, 1.55]]}, "structure_after_relaxing_A": {"symbols": ["O", "O", "O", "O", "O", "O", "O", "O", "O", "O", "O", "O", "In", "In", "Al", "Al", "Ga", "Ga", "Ga", "Ga"], "cell": [[5.867, 0.0, 0.0], [-2.791328, 12.19051, 0.0], [0.0, 0.0, 3.098988]], "positions": [[0.205094, 1.839308, 0.0], [2.73664, 1.928002, 0.0], [0.150124, 5.924859, 0.0], [2.925549, 6.265651, 0.0], [0.339033, 10.262508, 0.0], [2.870579, 10.351202, 0.0], [4.369577, 0.032636, 1.549494], [1.502623, 3.76859, 1.549494], [4.369345, 3.998064, 1.549494], [-1.293673, 8.192446, 1.549494], [1.573049, 8.42192, 1.549494], [-1.293904, 12.157874, 1.549494], [2.991902, 4.097412, 0.0], [0.08377, 8.093098, 0.0], [1.339059, 1.801364, 1.549494], [1.736614, 10.389145, 1.549494], [4.398621, 1.035253, 0.0], [-1.322949, 11.155257, 0.0], [0.049212, 4.916949, 1.549494], [3.02646, 7.27356, 1.549494]]}}], "superlattice": {"thicknesses_A": {"β-Al₀.₅In₀.₅GaO₃": 10.8, "β-Ga₂O₃": 10.5}, "atoms_held": [2, 5, 9, 12, 16, 19, 22, 25, 29, 32, 36, 39, 44, 47, 50, 53, 58, 61, 64, 67, 71, 74, 78, 81, 85, 88, 93, 96, 100, 103, 107, 110, 113, 116, 121, 124, 127, 130, 135, 138], "structure_before_relaxing_A": {"symbols": ["O", "O", "O", "O", "O", "O", "O", "O", "O", "O", "O", "O", "O", "O", "O", "O", "O", "O", "O", "O", "O", "O", "O", "O", "O", "O", "O", "O", "O", "O", "O", "O", "O", "O", "O", "O", "O", "O", "O", "O", "O", "O", "In", "In", "In", "In", "In", "In", "In", "Al", "Al", "Al", "Al", "Al", "Al", "Al", "Ga", "Ga", "Ga", "Ga", "Ga", "Ga", "Ga", "Ga", "Ga", "Ga", "Ga", "Ga", "Ga", "Ga", "O", "O", "O", "O", "O", "O", "O", "O", "O", "O", "O", "O", "O", "O", "O", "O", "O", "O", "O", "O", "O", "O", "O", "O", "O", "O", "O", "O", "O", "O", "O", "O", "O", "O", "O", "O", "O", "O", "O", "O", "O", "O", "Ga", "Ga", "Ga", "Ga", "Ga", "Ga", "Ga", "Ga", "Ga", "Ga", "Ga", "Ga", "Ga", "Ga", "Ga", "Ga", "Ga", "Ga", "Ga", "Ga", "Ga", "Ga", "Ga", "Ga", "Ga", "Ga", "Ga", "Ga"], "cell": [[5.867, 0.0, 0.0], [-2.791328, 12.19051, 0.0], [0.0, 0.0, 21.370951]], "positions": [[0.205094, 1.839308, 0.0], [0.205094, 1.839308, 3.098988], [0.205094, 1.839308, 6.197976], [0.205094, 1.839308, 9.296964], [2.73664, 1.928002, 3.098988], [2.73664, 1.928002, 6.197976], [2.73664, 1.928002, 9.296964], [0.150124, 5.924859, 0.0], [0.150124, 5.924859, 3.098988], [0.150124, 5.924859, 6.197976], [0.150124, 5.924859, 9.296964], [2.925549, 6.265651, 3.098988], [2.925549, 6.265651, 6.197976], [2.925549, 6.265651, 9.296964], [0.339033, 10.262508, 0.0], [0.339033, 10.262508, 3.098988], [0.339033, 10.262508, 6.197976], [0.339033, 10.262508, 9.296964], [2.870579, 10.351202, 3.098988], [2.870579, 10.351202, 6.197976], [2.870579, 10.351202, 9.296964], [4.369577, 0.032636, 1.549494], [4.369577, 0.032636, 4.648482], [4.369577, 0.032636, 7.74747], [1.502623, 3.76859, 1.549494], [1.502623, 3.76859, 4.648482], [1.502623, 3.76859, 7.74747], [1.502623, 3.76859, 10.846458], [4.369345, 3.998064, 1.549494], [4.369345, 3.998064, 4.648482], [4.369345, 3.998064, 7.74747], [-1.293673, 8.192446, 1.549494], [-1.293673, 8.192446, 4.648482], [-1.293673, 8.192446, 7.74747], [-1.293673, 8.192446, 10.846458], [1.573049, 8.42192, 1.549494], [1.573049, 8.42192, 4.648482], [1.573049, 8.42192, 7.74747], [-1.293904, 12.157874, 1.549494], [-1.293904, 12.157874, 4.648482], [-1.293904, 12.157874, 7.74747], [-1.293904, 12.157874, 10.846458], [2.991902, 4.097412, 0.0], [2.991902, 4.097412, 3.098988], [2.991902, 4.097412, 6.197976], [2.991902, 4.097412, 9.296964], [0.08377, 8.093098, 3.098988], [0.08377, 8.093098, 6.197976], [0.08377, 8.093098, 9.296964], [1.339059, 1.801364, 1.549494], [1.339059, 1.801364, 4.648482], [1.339059, 1.801364, 7.74747], [1.736614, 10.389145, 1.549494], [1.736614, 10.389145, 4.648482], [1.736614, 10.389145, 7.74747], [1.736614, 10.389145, 10.846458], [4.398621, 1.035253, 0.0], [4.398621, 1.035253, 3.098988], [4.398621, 1.035253, 6.197976], [4.398621, 1.035253, 9.296964], [-1.322949, 11.155257, 3.098988], [-1.322949, 11.155257, 6.197976], [-1.322949, 11.155257, 9.296964], [0.049212, 4.916949, 1.549494], [0.049212, 4.916949, 4.648482], [0.049212, 4.916949, 7.74747], [3.02646, 7.27356, 1.549494], [3.02646, 7.27356, 4.648482], [3.02646, 7.27356, 7.74747], [3.02646, 7.27356, 10.846458], [0.184939, 1.973261, 12.349957], [0.184939, 1.973261, 15.356955], [0.184939, 1.973261, 18.363953], [2.835081, 2.122093, 12.349957], [2.835081, 2.122093, 15.356955], [2.835081, 2.122093, 18.363953], [2.835081, 2.122093, 0.0], [0.123, 6.054401, 12.349957], [0.123, 6.054401, 15.356955], [0.123, 6.054401, 18.363953], [2.952673, 6.136108, 12.349957], [2.952673, 6.136108, 15.356955], [2.952673, 6.136108, 18.363953], [2.952673, 6.136108, 0.0], [0.240592, 10.068417, 12.349957], [0.240592, 10.068417, 15.356955], [0.240592, 10.068417, 18.363953], [2.890733, 10.217248, 12.349957], [2.890733, 10.217248, 15.356955], [2.890733, 10.217248, 18.363953], [2.890733, 10.217248, 0.0], [4.348336, 0.040853, 10.846458], [4.348336, 0.040853, 13.853456], [4.348336, 0.040853, 16.860454], [4.348336, 0.040853, 19.867452], [1.636256, 3.973162, 13.853456], [1.636256, 3.973162, 16.860454], [1.636256, 3.973162, 19.867452], [4.286397, 4.121993, 10.846458], [4.286397, 4.121993, 13.853456], [4.286397, 4.121993, 16.860454], [4.286397, 4.121993, 19.867452], [-1.210725, 8.068516, 13.853456], [-1.210725, 8.068516, 16.860454], [-1.210725, 8.068516, 19.867452], [1.439417, 8.217348, 10.846458], [1.439417, 8.217348, 13.853456], [1.439417, 8.217348, 16.860454], [1.439417, 8.217348, 19.867452], [-1.272664, 12.149656, 13.853456], [-1.272664, 12.149656, 16.860454], [-1.272664, 12.149656, 19.867452], [3.054047, 4.167716, 12.349957], [3.054047, 4.167716, 15.356955], [3.054047, 4.167716, 18.363953], [0.021626, 8.022793, 12.349957], [0.021626, 8.022793, 15.356955], [0.021626, 8.022793, 18.363953], [0.021626, 8.022793, 0.0], [1.417289, 1.927538, 10.846458], [1.417289, 1.927538, 13.853456], [1.417289, 1.927538, 16.860454], [1.417289, 1.927538, 19.867452], [1.658383, 10.262971, 13.853456], [1.658383, 10.262971, 16.860454], [1.658383, 10.262971, 19.867452], [4.420685, 1.098929, 12.349957], [4.420685, 1.098929, 15.356955], [4.420685, 1.098929, 18.363953], [-1.345013, 11.091581, 12.349957], [-1.345013, 11.091581, 15.356955], [-1.345013, 11.091581, 18.363953], [-1.345013, 11.091581, 0.0], [0.050651, 4.996326, 10.846458], [0.050651, 4.996326, 13.853456], [0.050651, 4.996326, 16.860454], [0.050651, 4.996326, 19.867452], [3.025021, 7.194184, 13.853456], [3.025021, 7.194184, 16.860454], [3.025021, 7.194184, 19.867452]]}, "structure_after_relaxing_A": {"symbols": ["O", "O", "O", "O", "O", "O", "O", "O", "O", "O", "O", "O", "O", "O", "O", "O", "O", "O", "O", "O", "O", "O", "O", "O", "O", "O", "O", "O", "O", "O", "O", "O", "O", "O", "O", "O", "O", "O", "O", "O", "O", "O", "In", "In", "In", "In", "In", "In", "In", "Al", "Al", "Al", "Al", "Al", "Al", "Al", "Ga", "Ga", "Ga", "Ga", "Ga", "Ga", "Ga", "Ga", "Ga", "Ga", "Ga", "Ga", "Ga", "Ga", "O", "O", "O", "O", "O", "O", "O", "O", "O", "O", "O", "O", "O", "O", "O", "O", "O", "O", "O", "O", "O", "O", "O", "O", "O", "O", "O", "O", "O", "O", "O", "O", "O", "O", "O", "O", "O", "O", "O", "O", "O", "O", "Ga", "Ga", "Ga", "Ga", "Ga", "Ga", "Ga", "Ga", "Ga", "Ga", "Ga", "Ga", "Ga", "Ga", "Ga", "Ga", "Ga", "Ga", "Ga", "Ga", "Ga", "Ga", "Ga", "Ga", "Ga", "Ga", "Ga", "Ga"], "cell": [[5.867, 0.0, 0.0], [-2.791328, 12.19051, 0.0], [0.0, 0.0, 21.370951]], "positions": [[0.177991, 1.890336, 0.105554], [0.200822, 1.841921, 3.118307], [0.205094, 1.839308, 6.197976], [0.171052, 1.886183, 9.222844], [2.736417, 1.944946, 3.102668], [2.73664, 1.928002, 6.197976], [2.756458, 1.96345, 9.245427], [0.153668, 6.061548, 0.032756], [0.177325, 5.936352, 3.120512], [0.150124, 5.924859, 6.197976], [0.130233, 5.902383, 9.289605], [2.969352, 6.307285, 3.079264], [2.925549, 6.265651, 6.197976], [2.941806, 6.300251, 9.293466], [0.268826, 10.123211, 0.070776], [0.332742, 10.246952, 3.105142], [0.339033, 10.262508, 6.197976], [0.327997, 10.230205, 9.29896], [2.871788, 10.312375, 3.11073], [2.870579, 10.351202, 6.197976], [2.859249, 10.310206, 9.275882], [4.346942, -0.00541, 1.581983], [4.369577, 0.032636, 4.648482], [4.361203, 0.011332, 7.735565], [1.519697, 3.814475, 1.550284], [1.502623, 3.76859, 4.648482], [1.520914, 3.781206, 7.756991], [1.576961, 3.904244, 10.930683], [4.404562, 4.037977, 1.547166], [4.369345, 3.998064, 4.648482], [4.360121, 4.006214, 7.761992], [-1.208965, 8.155628, 1.412704], [-1.293673, 8.192446, 4.648482], [-1.287286, 8.204094, 7.765594], [-1.248019, 8.127391, 10.979749], [1.516529, 8.376326, 1.481823], [1.573049, 8.42192, 4.648482], [1.555766, 8.413424, 7.756558], [-1.294617, 12.165005, 1.573488], [-1.293904, 12.157874, 4.648482], [-1.295478, 12.161466, 7.746424], [-1.283006, 12.13263, 10.813657], [3.043325, 4.136361, -0.021262], [3.003869, 4.136824, 3.086004], [2.991902, 4.097412, 6.197976], [3.021155, 4.146714, 9.346244], [0.068869, 8.076502, 3.065528], [0.08377, 8.093098, 6.197976], [0.06063, 8.048736, 9.346544], [1.357826, 1.833483, 1.602023], [1.339059, 1.801364, 4.648482], [1.355327, 1.821223, 7.720243], [1.690294, 10.333094, 1.595777], [1.736614, 10.389145, 4.648482], [1.724682, 10.362013, 7.72883], [1.683431, 10.329253, 10.788789], [4.399877, 1.036023, 0.069387], [4.393699, 1.041069, 3.106828], [4.398621, 1.035253, 6.197976], [4.392318, 1.025387, 9.267668], [-1.332574, 11.146652, 3.109243], [-1.322949, 11.155257, 6.197976], [-1.337454, 11.126028, 9.269604], [0.076147, 4.985029, 1.538231], [0.049212, 4.916949, 4.648482], [0.053397, 4.905088, 7.740906], [3.043932, 7.321007, 1.522876], [3.02646, 7.27356, 4.648482], [3.026294, 7.288625, 7.741097], [3.022188, 7.247317, 10.882437], [0.176045, 1.923496, 12.328433], [0.184939, 1.973261, 15.356955], [0.185369, 1.927356, 18.373347], [2.824427, 2.092817, 12.352883], [2.835081, 2.122093, 15.356955], [2.825287, 2.109425, 18.373388], [2.759389, 1.967912, 0.087509], [0.139838, 6.088438, 12.345467], [0.123, 6.054401, 15.356955], [0.148574, 6.093452, 18.345067], [2.938073, 6.121664, 12.341137], [2.952673, 6.136108, 15.356955], [2.957853, 6.151835, 18.383837], [2.956808, 6.260826, 0.035144], [0.262048, 10.107518, 12.309294], [0.240592, 10.068417, 15.356955], [0.243444, 10.079277, 18.365467], [2.853666, 10.281792, 12.276198], [2.890733, 10.217248, 15.356955], [2.884675, 10.218793, 18.385086], [2.863601, 10.289567, 0.107416], [4.351358, 0.014021, 10.814938], [4.342927, 0.044433, 13.852939], [4.348336, 0.040853, 16.860454], [4.343571, 0.046304, 19.888109], [1.629882, 3.967969, 13.860731], [1.636256, 3.973162, 16.860454], [1.574884, 3.9321, 19.783933], [4.330048, 4.067103, 10.98082], [4.294114, 4.128156, 13.877754], [4.286397, 4.121993, 16.860454], [4.365773, 4.099649, 19.732723], [-1.218616, 8.080469, 13.875641], [-1.210725, 8.068516, 16.860454], [-1.185007, 8.101389, 19.853808], [1.514168, 8.345913, 10.917242], [1.447704, 8.230205, 13.856164], [1.439417, 8.217348, 16.860454], [1.450292, 8.26116, 19.882635], [-1.280761, 12.130914, 13.841785], [-1.272664, 12.149656, 16.860454], [-1.289947, 12.114524, 19.894714], [3.040523, 4.125313, 12.406305], [3.054047, 4.167716, 15.356955], [3.045237, 4.152802, 18.326418], [0.039531, 8.07884, 12.402505], [0.021626, 8.022793, 15.356955], [0.030481, 8.057227, 18.3457], [0.055481, 8.090809, -0.02977], [1.357391, 1.862564, 10.787663], [1.408036, 1.898301, 13.836992], [1.417289, 1.927538, 16.860454], [1.359851, 1.866252, 19.910414], [1.671064, 10.287661, 13.829405], [1.658383, 10.262971, 16.860454], [1.676297, 10.298785, 19.918317], [4.403055, 1.071253, 12.32364], [4.420685, 1.098929, 15.356955], [4.405244, 1.091986, 18.37307], [-1.349994, 11.084506, 12.322107], [-1.345013, 11.091581, 15.356955], [-1.348148, 11.09075, 18.369924], [-1.342115, 11.103339, 0.067566], [0.046202, 4.970397, 10.884402], [0.053182, 5.01041, 13.846215], [0.050651, 4.996326, 16.860454], [0.065414, 5.0464, 19.847181], [3.027044, 7.185469, 13.848036], [3.025021, 7.194184, 16.860454], [3.042949, 7.2529, 19.862944]]}}, "run_times": ["r²SCAN relaxation of a strained layer in the DFT code, 2 runs (20 atoms): 19 to 36 s each on 16 vCPUs (AMD EPYC).", "r²SCAN bands and permittivity of a strained layer in the DFT code, 2 runs (20 atoms): 110 to 117 s each on 16 vCPUs (AMD EPYC).", "r²SCAN, HSE06, dielectric-dependent hybrid and spin–orbit levels of a strained layer in the DFT code, 2 runs (20 atoms): 87 to 138 s each on 16 vCPUs (AMD EPYC).", "r²SCAN relaxation of the superlattice (140 atoms): 245 s on 16 vCPUs (AMD EPYC)."]}